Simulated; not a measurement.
{"formula": "CsKPdBr4", "space_group": "Pmmm", "property": "orbital make-up of the electronic states", "method": {"name": "r²SCAN+rVV10, with Löwdin's projections of the states", "program": "our DFT code", "known_error": "In our tests on 61 crystals, our DFT code and VASP agreed within 0.05 eV on a centre and 1 point on a share nine times in ten, but another choice of orbitals often changes a share by 10 to 60% of itself, and typically moves a centre by 0.1 eV, or by 0.3 for an early metal's d and 0.7 for a metal's p."}, "notes": ["Our DFT code projects the states on free atoms' orbitals, made orthogonal by Löwdin's method, and our own script averages over energy, so counts and shares are approximate.", "A shell's centre is the mean energy of the middle 80% of its filled states, over all its element's atoms, and its marks are the means around their 10% and 90% points. Its count includes its share of the bonds, so a formally empty shell has one too.", "Energies are from the valence-band top, and states are counted down to −12 eV, or −17 for Cs 5p, K 3p and Br 4p. A shell may have gaps between its marks, so its centre is a mean and needn't be a level. Weight in a distant band can pull a mark far out, and the centre too.", "The shares of the highest filled and the lowest empty state are means over any states that are degenerate with them. Those within 0.3 eV can differ, since a flatter band nearby can outweigh that state.", "The rest of the states lies in shells that aren't named, such as most elements' outer s, or in no orbital, as between the atoms. Most metals' empty p shells aren't projected on, so their neighbours' counts and shares take in part of that weight.", "The empty d shell of Cs isn't projected on, so the other atoms' shares take in part of that weight.", "These states are calculated without spin–orbit coupling, which would split Br 4p and Cs 5p.", "The remaining notes are on the crystal's structure and ground state.", "In our tests on compounds of Rh, Ir, Pd, Pt or Au with oxygen or a halogen, the gap in r²SCAN+rVV10 was typically 30 to 50% narrower than HSE06's, which may itself be too wide."], "structure": {"cell": {"a": 4.421, "b": 7.337, "c": 7.926}, "sites": [["Cs", "1a", 0, 0, 0], ["K", "1g", 0, 0.5, 0.5], ["Pd", "1d", 0.5, 0, 0.5], ["Br", "4v", 0.5, 0.2399, 0.2835]], "relaxed_in": "r²SCAN+rVV10", "starting_structure": "a calculated one from the Open Quantum Materials Database"}, "values": {"filled_shells": {"Cs 5p": {"electrons_per_atom": 6.0, "centre_eV": -7.01, "lower_mark_eV": -7.2, "upper_mark_eV": -6.7}, "K 3p": {"electrons_per_atom": 6.0, "centre_eV": -12.38, "lower_mark_eV": -12.4, "upper_mark_eV": -12.3}, "Pd 4d": {"electrons_per_atom": 8.9, "centre_eV": -1.45, "lower_mark_eV": -3.7, "upper_mark_eV": -0.2}, "Br 4p": {"electrons_per_atom": 5.5, "centre_eV": -1.85, "lower_mark_eV": -3.6, "upper_mark_eV": -0.5}}, "shares_within_0.3_eV_of_the_valence_band_top_percent": {"Pd 4d": 59, "Br 4p": 38, "the rest": 3}, "shares_within_0.3_eV_of_the_conduction_band_bottom_percent": {"Br 4p": 51, "Pd 4d": 43, "the rest": 6}, "shares_of_the_highest_filled_state_percent": {"Br 4p": 52, "Pd 4d": 47, "the rest": 1}, "shares_of_the_lowest_empty_state_percent": {"Br 4p": 49, "Pd 4d": 44, "the rest": 7}}, "ground_state": {"method": "r²SCAN+rVV10", "program": "our DFT code", "energy_above_hull_meV_per_atom": 26, "magnetic_order": "none"}, "notes_on_the_results": {"notes": ["The highest energy at which Cs 5p holds most of the states is −6.79 eV, and the next band begins 2.65 eV above that. The highest energy at which K 3p holds most of the states is −12.34 eV, and the next band begins 5.00 eV above that."]}, "run_times": {"this_property": ["Our DFT code, r²SCAN+rVV10 single point with density of states (7 atoms, 96 k-points, 728-point k-mesh for the density of states): 21 s on 16 vCPUs (Intel Xeon)."]}}